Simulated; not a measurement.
{"formula": "LaFeNi2", "space_group": "P6_3/mmc", "property": "plasma frequency and Fermi velocity", "method": {"name": "r²SCAN", "program": "The DFT code and BoltzTraP2 26.3.1", "known_error": "In our tests on 28 metals, its plasma frequencies missed the measured ones by 13% in the median and were mostly too high, most of all in the magnets Fe and FeSn, at 1.7 and 2.6 times the measured."}, "notes": ["BoltzTraP2 interpolated the bands from 3441 irreducible k-points. The sums over the Fermi surface are at 300 K, without spin–orbit coupling. The plasma frequency is Drude's, unscreened. All electrons are taken to have one mean free path λ, which isn't calculated. Correlations that make electrons heavier are left out.", "These are the figures of the magnetic order that is given, and can change much with that order.", "The remaining notes are on the crystal's structure and ground state.", "r²SCAN puts the magnetic metals Cr, Fe and Co too low in energy beside many of their compounds, so one that has been made can seem unstable, most of all where that element is among its competing phases.", "r²SCAN can give a metal moments that are too large, or that the real one lacks, and can choose the wrong order."], "structure": {"cell": {"a": 4.11, "c": 9.78}, "sites": [["La", "2c", "1/3", "2/3", 0.25], ["Fe", "2a", 0, 0, 0], ["Ni", "4f", "1/3", "2/3", 0.5387]], "relaxed_in": "r²SCAN", "starting_structure": "a calculated one from the Alexandria database"}, "values": {"plasma_frequency_eV": 2.48, "rms_fermi_velocity_1e5_m_per_s": 2.39, "resistivity_times_mean_free_path_1e-16_ohm_m2": 21.1, "lowest_plasma_frequency_eV": 1.22, "highest_plasma_frequency_eV": 2.91, "resistivity_times_mean_free_path_along_best_axis_1e-16_ohm_m2": 15.7, "resistivity_times_mean_free_path_along_worst_axis_1e-16_ohm_m2": 66.7}, "ground_state": {"method": "r²SCAN", "program": "dft", "energy_above_hull_meV_per_atom": 43, "magnetic_order": "antiferromagnetic"}, "notes_on_the_results": {"notes": ["The plasma frequency is 2.91 eV in the ab plane and 1.22 along c, with a root mean square of 2.48. On their own k-mesh, these sums have 0.74 states per eV and atom at the Fermi level.", "The resistivity times λ is 15.7 × 10⁻¹⁶ Ω m² in the ab plane and 66.7 along c, with a harmonic mean of 21.1."]}, "run_times": {"this_property": ["r²SCAN single point with band energies, 15 runs (8 atoms, 720 k-points, spin-polarised): from 7 s (bands at 68 k-points) to 38 s (bands at 574 k-points) on 16 vCPUs, summing to 6.2 min.", "BoltzTraP2, band interpolation and Boltzmann transport, 4 runs (8 atoms, 12 bands): from 4 s (68 irreducible k-points) to 10 s (1,232 irreducible k-points) on 4 vCPUs (AMD EPYC), summing to 23 s.", "BoltzTraP2, band interpolation and Boltzmann transport (8 atoms, 12 bands, 3,441 irreducible k-points): 51 s on 32 vCPUs (AMD EPYC).", "Together these used 2.1 vCPU-hours."]}}